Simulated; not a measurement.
{"formula": "C18H13BrO2S", "space_group": "P2_1", "property": "refractive index and optical absorption", "method": {"name": "r²SCAN+rVV10 by independent particles, moved to HSE06's gap, without excitons, local fields, phonons or spin–orbit coupling", "program": "dft", "known_error": "In our tests on three crystals of molecules or rare-gas atoms the refractive index was 6 to 9% too high, partly because their relaxed cells are denser than the measured ones."}, "notes": ["Local fields, which are strong in a molecule or a molecular ion, would lower the index most along its bonds, and can halve the birefringence, though they hardly changed a carbonate's.", "The onsets rest on HSE06's gap, which is too narrow in such crystals, and leave out excitons, which lower a real edge and so take back much of that error, or reverse it. In our two tests, that gap lay 0.3 and 0.4 eV above the measured edge of absorption.", "The remaining notes are on the crystal's structure and ground state.", "In a crystal of molecules, the gap in r²SCAN+rVV10 was typically 35 to 45% narrower than by G₀W₀ in our tests."], "structure": {"cell": {"a": 3.873, "b": 11.018, "c": 16.803, "beta": 91.17}, "sites": [["C", "2a", 0.0207, 0, 0.3698], ["C", "2a", 0.042, 0.0365, 0.5147], ["C", "2a", 0.0874, 0.9241, 0.3065], ["C", "2a", 0.1245, 0.9656, 0.4475], ["C", "2a", 0.131, 0.0001, 0.5901], ["C", "2a", 0.1765, 0.0432, 0.0052], ["C", "2a", 0.1951, 0.5563, 0.786], ["C", "2a", 0.2304, 0.0293, 0.9229], ["C", "2a", 0.2685, 0.9404, 0.0464], ["C", "2a", 0.2749, 0.8151, 0.3186], ["C", "2a", 0.3089, 0.8549, 0.4602], ["C", "2a", 0.3205, 0.8913, 0.6037], ["C", "2a", 0.3442, 0.9064, 0.7516], ["C", "2a", 0.3647, 0.9175, 0.9017], ["C", "2a", 0.3841, 0.7822, 0.3933], ["C", "2a", 0.4083, 0.8217, 0.5382], ["C", "2a", 0.4297, 0.853, 0.6824], ["C", "2a", 0.4652, 0.8574, 0.8278], ["H", "2a", 0.0276, 0.634, 0.7737], ["H", "2a", 0.0565, 0.0556, 0.6402], ["H", "2a", 0.0995, 0.6203, 0.4945], ["H", "2a", 0.0774, 0.1249, 0.0321], ["H", "2a", 0.1234, 0.5835, 0.6384], ["H", "2a", 0.175, 0.9843, 0.7524], ["H", "2a", 0.263, 0.5541, 0.849], ["H", "2a", 0.2474, 0.9241, 0.1096], ["H", "2a", 0.3328, 0.7597, 0.2672], ["H", "2a", 0.4297, 0.5622, 0.7514], ["H", "2a", 0.4031, 0.2736, 0.3141], ["H", "2a", 0.4407, 0.2394, 0.4528], ["H", "2a", 0.4698, 0.1992, 0.5978], ["O", "2a", 0.0167, 0.4446, 0.7695], ["O", "2a", 0.359, 0.2638, 0.1672], ["S", "2a", 0.4242, 0.8302, 0.9863], ["Br", "2a", 0.1364, 0.1616, 0.8542]], "relaxed_in": "r²SCAN+rVV10", "starting_structure": "a measured one from the Crystallography Open Database"}, "values": {"refractive_index_at_long_wavelengths": 2.02, "electronic_permittivity": 4.19, "refractive_index_at_589_nm": 2.25, "refractive_index_at_589_nm_by_polarisation": {"at 3° from a": 1.72, "along b": 2.01, "nearly perpendicular to the ab plane": 3.02}, "birefringence_at_long_wavelengths": 0.797, "birefringence_at_589_nm": 1.297, "abbe_number": null, "onset_of_direct_absorption_at_1_per_μm_eV": 2.75, "onset_above_band_gap_eV": 0.04, "onset_of_direct_absorption_at_10_per_μm_eV": 2.75, "direct_absorption_at_589_nm_per_μm": 0, "efficiency_of_an_ideal_solar_cell_0.5_μm_thick_by_direct_absorption_percent": 6.6}, "ground_state": {"method": "r²SCAN+rVV10", "program": "dft", "energy_above_hull_meV_per_atom": 227, "magnetic_order": "none"}, "notes_on_the_results": {"notes": ["Every transition is moved up by 0.60 eV, which makes the least direct gap 2.75 eV, as in HSE06. The band gap in HSE06 is 2.71 eV, and without phonons nothing is absorbed between the two.", "The transition across r²SCAN+rVV10's least direct gap, at Γ, is allowed: its Kane energy 2|p|²/m is 1.42 eV, as a mean over polarisations. Several states lie at each end, and the Kane energy is summed over those at one end.", "Some polarisation reaches 1 per μm at 2.75 eV, and at 3.19 eV all of them do, a spread of 0.44 eV. The first polarisation lies nearly perpendicular to the ab plane and the last at 12° from c, 20° apart. In between, the strongest absorption falls back to 0.00 per μm, at 3.04 eV.", "Up to 10 eV, the mean ε₂, smoothed by 0.1 eV, has 6 peaks, of which the lowest in energy and the most prominent are 11 at 2.9 eV, 2.9 at 3.7 eV, 4.4 at 4.7 eV and 2.7 at 6.8 eV.", "The mean index rises by 0.4121 from 656 to 486 nm, for an Abbe number of 3.0, which doesn't count, since the crystal absorbs at or near those wavelengths.", "The mean indices, the absorption, its onsets and the efficiency are from n and k averaged over the three principal polarisations, whose permittivities are the eigenvalues of the complex tensor. The electronic permittivity is the mean of those eigenvalues in the static limit, and so needn't be the mean index squared.", "Sunlight (AM1.5G) offers 3.9 mA/cm² above the band gap of 2.71 eV, of which a film 500 nm thick on a mirror, with no reflection at its front, absorbs 3.0. With only the radiative loss of a perfect absorber with that gap, a film's efficiency would be 6.6%.", "At photon energies where a polarisation has a negative ε₁ and an ε₂ under 0.05, it reflects light and hardly absorbs it, so its k counts as zero in the absorption, the onsets and the efficiency. That holds for a uniform film, and for these smeared lines, which have no far tails. Lines with tails could absorb much of that light, and so could a film of very fine grains, unless all three ε₁ are negative. Counting that k would raise the efficiency from 6.6 to 7.9%. Part of the solar current comes from photon energies at which a polarisation has a negative ε₁, and a flat face would reflect over 90% of its light. Leaving those k out would lower the efficiency from 6.6 to 5.9%.", "The remaining notes are on the crystal's structure and ground state.", "Its volume ends 6% smaller than in the measured structure from which it began. The calculation leaves out thermal and zero-point expansion."]}, "run_times": {"this_property": ["HSE06 single point with band energies (70 atoms, 12 k-points, bands at 4 k-points): 97 s on 32 vCPUs (Intel Xeon).", "r²SCAN+rVV10 single point with independent-particle optics (70 atoms, 24 k-points, 282 bands, k·p interpolation between the k-points): 91 s on 16 vCPUs (Intel Xeon).", "r²SCAN+rVV10 single point with independent-particle optics (70 atoms, 24 k-points, 1 k-point for the optics, 91 empty bands): 60 s on 16 vCPUs (Intel Xeon).", "Together these used 92 vCPU-minutes."]}}